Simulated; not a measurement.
{"formula": "HfIrPtCu", "space_group": "Pmmm", "property": "optical response and colour of a metal", "method": {"name": "r²SCAN", "program": "dft", "known_error": "In our tests on 21 metals, its reflectance near 633 nm missed the measured one by 4 percentage points in the median, but by 19 to 28 in copper, TiN and AuAl₂, and in an earlier test by 38 in VN."}, "notes": ["The spectrum is that of independent particles, without local fields or spin–orbit coupling. The free electrons' damping isn't calculated, but taken as 0.1 eV. The transitions between bands are smeared by 0.1 eV, and their lifetimes, which would smooth peaks and dips, are left out.", "A reflectance is a flat surface's at normal incidence, and the colour is that of its mirror reflection in daylight. They and ε are means over polarisations. The film is free-standing and has that mean ε, and the sunlight is AM1.5G. The sphere is far smaller than the wavelength, and a value for a range is a mean over photon energy.", "r²SCAN puts the filled d bands of Cu too high, so any transitions from them begin too low, in a true metal by some tenths of an eV.", "The lowest plasmon is taken as the first energy at which ε₁ rises through zero with an ε₂ under 2, or under 5 if that zero is sharp. The strongest peak of energy loss can lie far higher. Over 8 eV ε₁ often grazes zero, so the plasmon can be many eV wide, and another zero could have counted. Its energy hasn't been tested against measurement."], "structure": {"cell": {"a": 3.709, "b": 3.972, "c": 4.103}, "sites": [["Hf", "1a", 0, 0, 0], ["Ir", "1f", 0.5, 0.5, 0], ["Pt", "1d", 0.5, 0, 0.5], ["Cu", "1g", 0, 0.5, 0.5]], "relaxed_in": "r²SCAN", "starting_structure": "a calculated one from the Alexandria database"}, "values": {"unscreened_plasma_energy_of_free_electrons_eV": 3.28, "least_unscreened_plasma_energy_over_polarisations_eV": 3.07, "polarisation_of_plasmon_and_onset": "along b", "lowest_plasmon_eV": 14.25, "interband_onset_eV": null, "reflectance_percent": {"450 nm": 59, "550 nm": 58, "633 nm": 58, "650 nm": 58}, "permittivity_at_633_nm": {"ε1": 17, "ε2": 36}, "interband_ε2": {"0.5 eV": 9.5, "0.75 eV": 14, "1 eV": 16, "1.25 eV": 18, "1.5 eV": 27, "2 eV": 35, "3 eV": 25, "5 eV": 11}, "colour_CIELAB": {"L*": 81, "a*": 0, "b*": -1, "C*": 1}, "sunlight_absorbed_by_an_opaque_piece_percent": 44, "daylight_through_a_10_nm_film_percent": 12, "width_of_hyperbolic_range_eV": 0.0, "absorption_of_a_small_sphere_in_water_um2_per_um3": {"400 to 700 nm": 7.7, "700 to 1350 nm": 2.1}, "mean_interband_ε2_from_800_to_2500_nm": 17}, "ground_state": {"method": "r²SCAN", "program": "dft", "energy_above_hull_meV_per_atom": 9, "magnetic_order": "none"}, "notes_on_the_results": {"notes": ["The free electrons' plasma energy is 3.28 eV (3.1 along a, 3.5 along b and 3.3 along c). The plasmon is given for light polarised along b, where the crystal conducts best. That polarisation's ε₁ first rises through zero at 0.53 eV, but with an ε₂ of 21 that is too damped to count as a plasmon. The lowest zero that is sharp, or has little loss, is the plasmon at 14.25 eV.", "Up to 8 eV, the mean ε₂ of the transitions between bands has a local peak of 36 at 1.9 eV. For light polarised along b, the ε₂ of the transitions between bands is already over 1 at 0.3 eV, the lowest energy that is looked at, so no onset is given. A clear window, in which it stays under 1 just above the plasmon, is looked for only where the plasmon lies under 5 eV.", "At 633 nm, by axis, ε is 26 + 50i along a, 17 + 26i along b and 7.8 + 32i along c. Depending on the polarisation, it reflects 63% along a, 53% along b and 58% along c, a contrast of 10 points.", "The absorption of a small sphere of it in water has no strong, clear peak between 0.5 and 5 eV, but rises to 51 μm² per μm³ by 5 eV. The sphere's plasmon needs ε₁ near −3.5 and a small ε₂.", "From 2.42 eV to 3.26 eV, ε₁ is negative for one polarisation and positive for another. But to count as hyperbolic it has to be larger in size than ε₂ in both, and no such range is 0.05 eV wide. Within that stretch it comes nearest at 2.80 eV, where ε is −7.0 + 26i along a, 8.6 + 28i along b and −0.46 + 26i along c."]}, "run_times": {"this_property": ["r²SCAN single point with independent-particle optics (4 atoms, 972 k-points, 77 bands, k·p interpolation between the k-points): 76 s on 4 vCPUs (AMD EPYC)."]}}